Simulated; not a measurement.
{"formula": "Cu2HgO4", "space_group": "I4_1/a", "property": "point defect", "of": {"defect": "Hg vacancy"}, "method": {"name": "HSE06 supercell at one k-point, with the atoms held where r²SCAN left them after a search in PBEsol, and corrected for its size", "program": "VASP 6.6.1, with our DFT code for the band gap and the permittivities, and pydefect 0.10.1 for the correction"}, "notes": ["Charges from +2 to −2 were calculated, in a supercell of 84 atoms whose images lie 10.2 Å apart. There, at one mean-value k-point, away from Γ, VASP relaxed 35 defect structures with PBEsol, and then, with r²SCAN, the best at each charge that the defect held. A relaxation stops, often at its first step in the second functional, once it is predicted to gain under 4 meV more in the first or 8 meV in the second, and that gain is counted. One that runs out of steps may have up to 50 meV left. The size correction (after Kumagai and Oba) uses a static permittivity of 14.0 to 18.8 by axis, from our DFT code's perturbation theory with r²SCAN. That functional gives this crystal a direct gap of only 0.51 eV, so the permittivity is a rough one, from a coarse k-mesh that avoids the points of high symmetry.", "Only the nearest neighbours are listed, so longer bonds may be left out."], "caution": "Some of these results are doubtful; see the notes after them.", "values": {"host_band_gap_eV": 1.61, "stable_charges": [2, 1, 0, -2], "further_charges_may_be_stable": true, "transition_levels": [{"charges": "+2/+1", "above_valence_band_eV": 0.16, "below_conduction_band_eV": 1.45}, {"charges": "+1/0", "above_valence_band_eV": 0.26, "below_conduction_band_eV": 1.35}, {"charges": "0/-2", "above_valence_band_eV": 0.77, "below_conduction_band_eV": 0.83}]}, "structure": {"origin_choice": 2, "cell": {"a": 5.762, "c": 9.348}, "sites": [["Cu", "8c", 0, 0, 0], ["Hg", "4b", 0, 0.25, 0.625], ["O", "16f", 0.1367, 0.0211, 0.824]], "relaxed_in": "r²SCAN", "starting_structure": "a calculated one, made by putting other elements into a structure from the Materials Project or the Crystallography Open Database and relaxing it with the learned potential PET-OMat"}, "ground_state": {"method": "r²SCAN", "program": "our DFT code", "energy_above_hull_meV_per_atom": 0, "magnetic_order": "none"}, "notes_on_the_results": {"notes": ["VASP then ran HSE06 on five of the defect's structures and on the perfect cell, with the atoms held. Those are the states that were stable in r²SCAN or might become so, and the hybrid hasn't tested any other charge. The valence-band top is the perfect cell's highest level, moved by r²SCAN's step from its k-point to the true top, and the gap of 1.6 eV is HSE06's by our DFT code. These values leave out spin–orbit coupling, which narrows the ground state's gap by 0.02 eV.", "As the Fermi level rises through the gap, the defect's charge goes from +2 to +1, then 0, then −2. (+2/+1) lies 0.16 eV above the valence-band top and 1.45 eV below the conduction-band bottom. (+1/0) lies 0.26 eV above the valence-band top and 1.35 eV below the conduction-band bottom. (0/−2) lies 0.77 eV above the valence-band top and 0.83 eV below the conduction-band bottom. It takes more than one electron at once (negative U), and there the charge −1 lies 0.21 eV higher.", "Counting from the valence-band top, the study from r²SCAN's energies, in the same gap, has (+2/0) at 0.24 eV; (0/−2) at 0.77 eV.", "At a charge of −2, its 8 nearest O (at first 2.41 to 2.52 Å away) move about 0.1 Å outwards. At a charge of 0, one O atom nearby moves 1.1 Å towards the site, and then has 1 O at 1.41 Å, while one other O atom moves 0.7 Å towards the site. At a charge of +1, with one unpaired electron and 47% of the atoms' spin on one O, one O atom nearby moves 1.1 Å towards the site, and then has 1 O at 1.41 Å, while one other O atom moves 0.7 Å towards the site. At a charge of +2, one O atom nearby moves 1.1 Å towards the site, and then has 1 O at 1.39 Å, while 2 other O atoms move 0.6 to 0.7 Å, and 4 atoms have between them formed 2 O–O bonds of 1.39 to 1.43 Å.", "At a charge of 0, HSE06 leaves a force of 1.7 eV/Å, net of any in the perfect cell, on an atom, so that state might gain up to some tenths of an eV by relaxing.", "At a charge of 0 or above, the vacancy's holes can bond the anions around it in many ways. So further starting structures brought those anions together, or moved one towards the empty site. The most promising new structures, if any, were also relaxed in r²SCAN, and count where it finds them clearly lower. A still lower one isn't ruled out. That near the valence-band top, and at so high a charge, (+2/+1) may not lie in the gap at all, given the error of the correction for the cell's size.", "The study in r²SCAN has these doubts, which the hybrid hasn't tested. With the Fermi level at the valence-band top, Cu on Hg's site and a distant vacancy of Cu together cost 1.0 eV less, so there this vacancy may turn into such a pair.", "The charge +1 is stable by only 0.05 eV, which is within this method's error, so it may not be stable at all.", "The remaining notes are on the crystal's structure and ground state.", "Learned potentials relaxed some other structures of this formula and put them higher, and DFT didn't calculate them, so one may still be lower.", "In r²SCAN, a gap as narrow as this crystal's is often half the real one, or less."], "on_the_method": {"known_error": "This sort of defect wasn't checked systematically, but donors' levels deeper than 0.1 eV were 0.3 eV from measured ones on average, and anion vacancies' 0.5 eV."}}, "run_times": {"this_property": ["Our DFT code, r²SCAN single point (14 atoms, 4×4×4 k-mesh): 6 s on 4 vCPUs (Intel Xeon).", "Our DFT code, HSE06 single point with band energies (14 atoms, 5×5×5 k-mesh, bands at 1 k-point): 1.8 min on 16 vCPUs (Intel Xeon).", "Our DFT code, r²SCAN single point with band energies (14 atoms, 5×5×5 k-mesh, bands at 4 k-points): 6 s on 4 vCPUs (Intel Xeon).", "Our DFT code, r²SCAN DFPT permittivity and Born charges with their ground state (14 atoms, 4×4×4 k-mesh): 4.7 min on 16 vCPUs (Intel Xeon).", "Our DFT code, r²SCAN DFPT Γ-point phonons with their ground state (14 atoms, 4×4×4 k-mesh): 16 min on 16 vCPUs (Intel Xeon).", "pydefect, finite-size charge corrections, 33 runs: 2 to 3 s each on 4 vCPUs, summing to 74 s.", "Its runs, timed or not, include those on the perfect crystal, and the semilocal search for the defect's structures."]}}